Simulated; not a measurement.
{"formula": "RbLaCr2O8", "space_group": "P4/nnc", "property": "refractive index and optical absorption", "method": {"name": "r²SCAN by independent particles, moved to HSE06's gap, without excitons, local fields, phonons or spin–orbit coupling", "program": "dft", "known_error": "In our tests on 54 crystals with direct gaps over 1.2 eV, it missed the refractive index measured below the gap by 3% on average, while Abbe numbers were about a quarter too high, and absorption near the edge was often only half the measured."}, "notes": ["r²SCAN misplaces the f levels of La, so the transitions from or to them are unreliable.", "The chromate ion also absorbs light below this gap, by an excitation within the ion, so the gap is no edge of absorption. The onsets and the Abbe number are then too high, and the index too low.", "The onsets share the error of HSE06's gap. We have no test on chromates, and in our tests on 35 oxides of other early transition metals with wide gaps, HSE06 lay 1.0 eV above the measured edge of absorption on average.", "The remaining notes are on the crystal's structure and ground state.", "In a chromate or an alkali metal's vanadate, the gap in r²SCAN can be too wide, as four were by 15 to 23% in our tests."], "values": {"refractive_index_at_long_wavelengths": 2.05, "electronic_permittivity": 4.21, "refractive_index_at_589_nm": 2.14, "refractive_index_at_589_nm_by_polarisation": {"across c": 2.14, "along c": 2.13}, "birefringence_at_long_wavelengths": 0.0, "birefringence_at_589_nm": 0.003, "abbe_number": 17, "onset_of_direct_absorption_at_1_per_μm_eV": 3.95, "onset_above_band_gap_eV": 0.12, "onset_of_direct_absorption_at_10_per_μm_eV": 4.14, "direct_absorption_at_589_nm_per_μm": 0, "efficiency_of_an_ideal_solar_cell_0.5_μm_thick_by_direct_absorption_percent": 0.1}, "structure": {"origin_choice": 2, "cell": {"a": 6.358, "c": 9.236}, "sites": [["Rb", "2a", 0.25, 0.25, 0.25], ["La", "2b", 0.25, 0.25, 0.75], ["Cr", "4d", 0.25, 0.75, 0], ["O", "16k", 0.0649, 0.6514, 0.1034]], "relaxed_in": "r²SCAN", "starting_structure": "a guess, made by putting other elements into another crystal's structure, and relaxing or resizing it with learned potentials"}, "ground_state": {"method": "r²SCAN", "program": "dft", "energy_above_hull_meV_per_atom": 0, "magnetic_order": "none"}, "notes_on_the_results": {"notes": ["Every transition is moved up by 1.08 eV, which makes the least direct gap 3.83 eV, as in HSE06. That is also its band gap.", "The transition across r²SCAN's least direct gap, at Γ, is weak: its Kane energy 2|p|²/m is 0.19 eV, as a mean over polarisations (0.29 across c and 0.00 along c). That is summed over the 2 transitions within about 0.03 eV of the lowest. The first transition at that point whose mean Kane energy is 1 eV or more lies 0.51 eV higher.", "Some polarisation reaches 1 per μm at 3.89 eV, and at 4.14 eV all of them do, a spread of 0.25 eV. By axis, it is first reached at 3.89 eV across c and 4.14 eV along c.", "Up to 11 eV, the mean ε₂, smoothed by 0.1 eV, has peaks of 7.9 at 4.7 eV, 4.9 at 6.4 eV and 5.5 at 7.5 eV."]}, "run_times": {"this_property": ["HSE06 single point with band energies (24 atoms, 32 k-points, bands at 2 k-points): 40 s on 16 vCPUs (Intel Xeon).", "r²SCAN single point with independent-particle optics (24 atoms, 75 k-points, 218 bands, k·p interpolation between the k-points): 1.9 min on 4 vCPUs (Intel Xeon).", "r²SCAN single point with independent-particle optics (24 atoms, 75 k-points, 1 k-point for the optics, 84 empty bands): 35 s on 4 vCPUs (Intel Xeon).", "Together these used 21 vCPU-minutes."]}}